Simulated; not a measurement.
{"formula": "Sr3Al3TaSi2O14", "space_group": "P321", "property": "phonon spectrum", "method": {"name": "harmonic phonons by finite displacements in r²SCAN", "program": "The DFT code for the forces and phonopy 4.13 for the interpolation, with our own scripts for the force constants and sums", "known_error": "In our tests of r²SCAN on insulators without moments, the highest optical frequency at Γ, without any longitudinal shift, was typically 1.3% from the measured one (91 crystals) and the entropy at 298 K 1.2% (62), with nine in ten within about 6 and 4%, but one soft polar mode was 30% too low."}, "notes": ["The force constants are from frozen waves at 6 distinct wavevectors, on a superlattice that is at least 16 Å across.", "The LO–TO splitting is from Born charges and ε∞ found by perturbation theory with r²SCAN.", "The optical frequencies at Γ are without the shift of the longitudinal modes.", "The sums over the modes are given whether or not the crystal survives to each temperature, and leave out anharmonicity and thermal expansion.", "An instability between the calculated wavevectors could be missed, as could a weak one to a uniform strain.", "The Debye temperature is that of a Debye spectrum with the same mean frequency, and can lie far from the usual one, which rests on the sound waves.", "The dispersion's lines are in the reciprocal axes of the conventional cell, and run from Γ up to the wave that doubles the primitive cell. A point with * is interpolated, which is least sure for the lowest branches, and can make a real mode imaginary. At ζ = 0 the longitudinal modes have their shift for that direction.", "The values leave out spin–orbit coupling.", "The remaining notes are on the crystal's structure and ground state.", "In a wide-gap oxide of Ti, V, Nb, Ta, Mo or W, the gap in r²SCAN is typically 0 to 15% below the measured edge of absorption, by our tests."], "values": {"has_imaginary_modes": false, "highest_frequency_cm-1": 1050, "optical_frequencies_at_gamma_cm-1": [76, 104, 104, 104, 124, 124, 133, 143, 143, 154, 165, 165, 175, 175, 184, 203, 203, 218, 218, 223, 235, 263, 270, 296, 296, 313, 313, 325, 325, 330, 354, 354, 378, 378, 385, 441, 441, 461, 461, 461, 487, 487, 544, 557, 574, 574, 612, 612, 626, 646, 668, 668, 720, 720, 732, 782, 782, 849, 905, 905, 927, 929, 956, 956, 994, 1001], "highest_longitudinal_frequency_at_gamma_cm-1": 1050, "frequencies_at_zone_boundary_cm-1": {"M": [62, 64, 73, 90, 91, 94, 104, 118, 121, 124, 138, 141, 148, 159, 166, 175, 179, 199, 200, 210, 215, 235, 240, 249, 262, 265, 277, 304, 315, 315, 324, 332, 335, 335, 358, 359, 392, 399, 426, 444, 449, 457, 490, 495, 500, 556, 560, 597, 601, 620, 622, 633, 640, 645, 656, 727, 732, 748, 783, 787, 854, 904, 923, 929, 941, 953, 993, 998, 999], "L": [75, 89, 95, 106, 108, 108, 114, 120, 123, 132, 135, 140, 146, 154, 156, 170, 173, 186, 199, 208, 210, 225, 235, 242, 248, 253, 259, 267, 286, 294, 329, 335, 340, 346, 358, 386, 398, 405, 437, 453, 453, 470, 479, 488, 494, 510, 573, 575, 609, 614, 624, 630, 646, 655, 656, 706, 746, 753, 762, 762, 900, 914, 926, 931, 931, 942, 957, 1020, 1028], "A": [95, 95, 99, 99, 108, 109, 113, 113, 126, 135, 135, 136, 145, 145, 172, 177, 177, 186, 186, 214, 214, 226, 232, 234, 234, 239, 258, 281, 281, 285, 324, 324, 341, 380, 382, 382, 390, 390, 442, 442, 465, 465, 467, 495, 502, 502, 569, 569, 593, 619, 619, 624, 652, 652, 675, 741, 741, 743, 761, 761, 906, 906, 911, 929, 934, 948, 948, 1014, 1050]}, "dispersion_cm-1": {"(ζ, 0, 0)": {"ζ = 0": [0, 0, 0, 76, 104, 104, 105, 123, 124, 133, 143, 153, 154, 165, 170, 175, 176, 184, 203, 212, 218, 223, 235, 239, 263, 270, 296, 302, 313, 319, 325, 330, 331, 354, 354, 378, 381, 385, 441, 450, 461, 461, 487, 487, 509, 544, 557, 574, 591, 612, 614, 626, 646, 668, 673, 720, 732, 758, 782, 790, 849, 905, 927, 929, 934, 956, 994, 994, 1001], "ζ = 1/4*": [38, 41, 60, 82, 97, 102, 103, 117, 122, 131, 137, 143, 150, 160, 168, 179, 185, 194, 205, 208, 212, 224, 237, 250, 261, 272, 287, 296, 309, 315, 325, 331, 341, 348, 353, 367, 383, 396, 442, 443, 452, 459, 489, 490, 505, 552, 556, 584, 596, 615, 622, 626, 644, 658, 665, 723, 732, 754, 783, 789, 851, 904, 925, 929, 938, 955, 993, 996, 1000], "ζ = 1/2": [62, 64, 73, 90, 91, 94, 104, 118, 121, 124, 138, 141, 148, 159, 166, 175, 179, 199, 200, 210, 215, 235, 240, 249, 262, 265, 277, 304, 315, 315, 324, 332, 335, 335, 358, 359, 392, 399, 426, 444, 449, 457, 490, 495, 500, 556, 560, 597, 601, 620, 622, 633, 640, 645, 656, 727, 732, 748, 783, 787, 854, 904, 923, 929, 941, 953, 993, 998, 999]}, "(ζ, ζ, 0)": {"ζ = 0": [0, 0, 0, 76, 104, 104, 105, 123, 124, 133, 143, 153, 154, 165, 170, 175, 176, 184, 203, 212, 218, 223, 235, 239, 263, 270, 296, 302, 313, 319, 325, 330, 331, 354, 354, 378, 381, 385, 441, 450, 461, 461, 487, 487, 509, 544, 557, 574, 591, 612, 614, 626, 646, 668, 673, 720, 732, 758, 782, 790, 849, 905, 927, 929, 934, 956, 994, 994, 1001], "ζ = 1/3*": [51, 51, 65, 93, 98, 98, 117, 119, 119, 135, 135, 150, 153, 160, 160, 177, 187, 187, 192, 205, 205, 226, 239, 239, 276, 281, 281, 317, 317, 321, 321, 324, 326, 345, 352, 352, 394, 394, 421, 449, 449, 454, 495, 495, 495, 556, 564, 600, 600, 623, 623, 638, 640, 644, 644, 732, 737, 737, 784, 784, 854, 902, 925, 925, 950, 950, 991, 998, 998], "ζ = 1/2": [62, 64, 73, 90, 91, 94, 104, 118, 121, 124, 138, 141, 148, 159, 166, 175, 179, 199, 200, 210, 215, 235, 240, 249, 262, 265, 277, 304, 315, 315, 324, 332, 335, 335, 358, 359, 392, 399, 426, 444, 449, 457, 490, 495, 500, 556, 560, 597, 601, 620, 622, 633, 640, 645, 656, 727, 732, 748, 783, 787, 854, 904, 923, 929, 941, 953, 993, 998, 999]}, "(0, 0, ζ)": {"ζ = 0": [0, 0, 0, 84, 104, 104, 113, 123, 123, 133, 143, 143, 156, 165, 165, 175, 175, 201, 203, 203, 218, 218, 223, 235, 270, 296, 296, 308, 313, 313, 325, 325, 340, 354, 354, 378, 378, 385, 441, 441, 461, 461, 461, 487, 487, 557, 560, 574, 574, 612, 612, 626, 656, 668, 668, 720, 720, 782, 782, 821, 849, 905, 905, 927, 938, 956, 956, 1001, 1050], "ζ = 1/4": [59, 61, 91, 102, 104, 110, 112, 116, 122, 135, 136, 143, 144, 155, 156, 172, 183, 192, 196, 206, 208, 218, 228, 246, 254, 262, 278, 291, 293, 299, 323, 328, 341, 366, 376, 380, 382, 391, 437, 448, 460, 465, 465, 492, 497, 515, 571, 572, 587, 611, 620, 627, 659, 660, 661, 726, 729, 770, 775, 779, 888, 905, 906, 929, 937, 952, 953, 1008, 1050], "ζ = 1/2": [95, 95, 99, 99, 108, 109, 113, 113, 126, 135, 135, 136, 145, 145, 172, 177, 177, 186, 186, 214, 214, 226, 232, 234, 234, 239, 258, 281, 281, 285, 324, 324, 341, 380, 382, 382, 390, 390, 442, 442, 465, 465, 467, 495, 502, 502, 569, 569, 593, 619, 619, 624, 652, 652, 675, 741, 741, 743, 761, 761, 906, 906, 911, 929, 934, 948, 948, 1014, 1050]}}, "density_of_states": {"bin_width_cm-1": 100, "percent_of_modes": [6, 21, 15, 12, 11, 6, 9, 7, 1, 9, 3]}, "mean_frequency_cm-1": 432, "mean_frequency_by_element_cm-1": {"Sr": 135, "Al": 465, "Ta": 177, "Si": 594, "O": 484}, "debye_temperature_of_the_mean_frequency_K": 829, "widest_gap_cm-1": 29, "branch_groups": [{"branches": 38, "range_cm-1": [0, 408], "kinetic_energy_percent": {"O": 52, "Sr": 24, "Al": 12}}, {"branches": 17, "range_cm-1": [421, 675], "kinetic_energy_percent": {"O": 72, "Al": 16, "Si": 11}}, {"branches": 5, "range_cm-1": [704, 821], "kinetic_energy_percent": {"O": 74, "Al": 25}}, {"branches": 9, "range_cm-1": [849, 1050], "kinetic_energy_percent": {"O": 72, "Si": 24}}], "zero_point_energy_meV_per_atom": 80.4, "vibrational_free_energy_meV_per_atom": {"50 K": 80, "100 K": 79, "200 K": 70, "298 K": 55, "600 K": -24, "1000 K": -182}, "vibrational_entropy_J_per_K_mol_atoms": {"50 K": 1.2, "100 K": 4.5, "200 K": 11.6, "298 K": 17.8, "600 K": 31.8, "1000 K": 43.6}, "isochoric_heat_capacity_J_per_K_mol_atoms": {"50 K": 2.8, "100 K": 7.2, "200 K": 13.5, "298 K": 17.3, "600 K": 22.2, "1000 K": 23.9}, "isochoric_specific_heat_at_298_K_J_per_g_K": 0.495, "mean_on_site_force_constant_N_per_m": {"Sr": 112, "Al": 422, "Ta": 534, "Si": 757, "O": 288}, "rms_displacement_along_one_axis_at_298_K_Å": {"Sr": 0.083, "Al": 0.07, "Ta": 0.064, "Si": 0.069, "O": 0.09}, "rms_displacement_along_one_axis_at_0_K_Å": {"Sr": 0.04, "Al": 0.044, "Ta": 0.028, "Si": 0.041, "O": 0.057}, "rms_displacement_by_axis_at_298_K_Å": {"Sr": {"c": 0.081, "perpendicular to c": 0.083}, "Al": {"c": 0.067, "perpendicular to c": 0.072}, "Ta": {"c": 0.059, "perpendicular to c": 0.067}, "Si": {"c": 0.068, "perpendicular to c": 0.07}, "O": {"c": 0.085, "perpendicular to c": 0.093}}}, "structure": {"cell": {"a": 8.234, "c": 5.006}, "sites": [["Sr", "3e", 0.4263, 0, 0], ["Al", "3f", 0.742, 0, 0.5], ["Ta", "1a", 0, 0, 0], ["Si", "2d", "1/3", "2/3", 0.4711], ["O", "2d", "1/3", "2/3", 0.79], ["O", "6g", 0.1032, 0.2231, 0.7638], ["O", "6g", 0.1651, 0.694, 0.3415]], "relaxed_in": "r²SCAN", "starting_structure": "a calculated one from the Materials Cloud three-dimensional crystals database, as copied in the data set Massive Atomic Diversity"}, "ground_state": {"method": "r²SCAN", "program": "dft", "energy_above_hull_meV_per_atom": 0, "magnetic_order": "none"}, "notes_on_the_results": {"notes": ["The zone's boundary is listed only where a wave doubles the cell. The softest mode there has 45% of its kinetic energy on Ta and 35% on O, and moves the atoms mostly along c. O moves furthest."]}, "run_times": {"this_property": ["r²SCAN single point (23 atoms, 96 k-points): 27 s on 4 vCPUs (AMD EPYC).", "r²SCAN single point, 156 runs: from 11 s (23 atoms, 96 k-points) to 80 s (92 atoms, 24 k-points) on 16 vCPUs (AMD EPYC), summing to 96 min.", "r²SCAN DFPT permittivity and Born charges with their ground state (23 atoms, 36 k-points, further k-points of its own for the field's response): 13 s on 16 vCPUs (AMD EPYC).", "phonopy, phonon spectrum and thermal properties from given force constants (23 atoms): 6 s on 4 vCPUs (AMD EPYC).", "phonopy, phonon density of states from given force constants (23 atoms): 4 s on 4 vCPUs (AMD EPYC).", "phonopy, phonon dispersion from given force constants (23 atoms): 2 s on 4 vCPUs (AMD EPYC).", "Together these used 26 vCPU-hours."]}}